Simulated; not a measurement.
{"formula": "SrLa2Si2", "space_group": "P4/mbm", "property": "band gap", "method": {"name": "HSE06, without phonons or spin–orbit coupling", "program": "dft", "known_error": "In our tests HSE06 closed several narrow gaps, of up to 0.3 eV, and an optical one of 0.75 eV. A zero can also be false where the real crystal has a lower symmetry."}, "values": {"band_gap_eV": 0.0}, "structure": {"cell": {"a": 8, "c": 4.555}, "sites": [["Sr", "2a", 0, 0, 0], ["La", "4h", 0.176, 0.676, 0.5], ["Si", "4g", 0.3934, 0.8934, 0]], "relaxed_in": "r²SCAN", "starting_structure": "a guess, made by putting other elements into another crystal's structure, and relaxing or resizing it with learned potentials"}, "ground_state": {"method": "r²SCAN", "program": "dft", "energy_above_hull_meV_per_atom": 18, "band_gap_eV": 0.0, "magnetic_order": "none"}, "run_times": {"this_property": ["HSE06 single point with band energies (10 atoms, 54 k-points, bands at 8 k-points): 15 s on 16 vCPUs (AMD EPYC)."]}}